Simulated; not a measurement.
{"formula": "Ni7Ge8", "space_group": "P2/m", "property": "relaxed structure and formation energy", "method": {"name": "r²SCAN", "program": "dft", "known_error": "On alloys and other crystals with few anions or none in our tests, it missed measured formation enthalpies by 0.05 eV per atom and volumes by 1.5% on average. Its competing phases and elements may have used one too. Put on one zero, their energies agreed within 0.13 meV per atom in nine of ten, but about one magnetic run in fifty ended in another state."}, "notes": ["A learned potential took the relaxation's first steps, and DFT finished it. No distortion of lower symmetry was looked for, except any that an order of spins or orbitals brings, so the crystal may be unstable against one.", "The hull is built from a list of measured and predicted phases of these elements, in the same method. Most of those were relaxed by a learned potential and then loosely by DFT, which in a few left the potential's cell as it was.", "In our tests the cohesive energies of 22 transition metals missed by 0.4 eV per atom on average, and a compound carries its elements' errors in proportion.", "The states at the Fermi level are averaged over about 0.1 eV.", "A label such as Ni1 counts that element's sites, in the structure's order.", "The formation energy is relative to ferromagnetic fcc Ni and diamond Ge.", "Our list of phases has no other structure of this formula, so none was compared."], "structure": {"cell": {"a": 4.852, "b": 3.754, "c": 11.502, "beta": 102.41}, "sites": [["Ni", "1a", 0, 0, 0], ["Ni", "1d", 0.5, 0, 0], ["Ni", "1f", 0, 0.5, 0.5], ["Ni", "2m", 0.3832, 0, 0.2131], ["Ni", "2n", 0.1358, 0.5, 0.2992], ["Ge", "2m", 0.1365, 0, 0.8108], ["Ge", "2m", 0.2518, 0, 0.4384], ["Ge", "2n", 0.2803, 0.5, 0.0756], ["Ge", "2n", 0.3519, 0.5, 0.6754]], "relaxed_in": "r²SCAN", "before_relaxation": {"source": "a guess, made by putting other elements into another crystal's structure, and relaxing or resizing it with learned potentials", "space_group": "P2/m", "cell": {"a": 4.849, "b": 3.768, "c": 11.406, "beta": 101.78}, "sites": [["Ni", "1a", 0, 0, 0], ["Ni", "1d", 0.5, 0, 0], ["Ni", "1f", 0, 0.5, 0.5], ["Ni", "2m", 0.3835, 0, 0.2131], ["Ni", "2n", 0.1347, 0.5, 0.2982], ["Ge", "2m", 0.1371, 0, 0.8101], ["Ge", "2m", 0.2524, 0, 0.4377], ["Ge", "2n", 0.2792, 0.5, 0.076], ["Ge", "2n", 0.3528, 0.5, 0.6751]]}}, "values": {"formation_energy_eV_per_atom": -0.206, "energy_above_hull_meV_per_atom": 40, "cohesive_energy_eV_per_atom": 4.45, "band_gap_eV": 0.0, "states_at_fermi_level_per_eV_per_atom": 0.33, "unenhanced_sommerfeld_coefficient_mJ_per_K2_per_mol_of_atoms": 0.78, "density_g_per_cm3": 8.05, "volume_Å3_per_atom": 13.64, "magnetic_order": "none", "dimensions_of_bonding": 3, "is_polar": false, "nearest_neighbours_Å": {"Ni–Ge": 2.35}, "neighbours": {"Ni1": "6 Ge (4 at 2.37 and 2 at 2.41 Å) and 4 Ni (2 at 2.43 and 2 at 2.74 Å)", "Ni2": "6 Ge (4 at 2.41 and 2 at 2.49 Å) and 4 Ni (2 at 2.43 and 2 at 2.63 Å)", "Ni3": "6 Ge (2 at 2.35 and 4 at 2.43 Å) and 2 Ni at 2.53 Å", "Ni4": "7 Ge (6 at 2.40 to 2.48 and 1 at 2.80 Å) and 4 Ni (2 at 2.54, 1 at 2.63 and 1 at 2.74 Å)", "Ni5": "7 Ge (6 at 2.44 to 2.48 and 1 at 2.81 Å) and 3 Ni (1 at 2.53 and 2 at 2.54 Å)", "Ge1": "6 Ni at 2.40 to 2.49 Å and 2 Ge at 2.78 Å", "Ge2": "5 Ni (2 at 2.43, 2 at 2.45 and 1 at 2.80 Å) and 1 Ge at 2.52 Å", "Ge3": "7 Ni (6 at 2.37 to 2.44 and 1 at 2.81 Å)", "Ge4": "5 Ni at 2.35 to 2.47 Å and 2 Ge at 2.78 Å"}, "lowest_mixture_of_other_formulas": [{"formula": "NiGe", "space_group": "Pnma", "share_of_atoms": 0.933, "formation_energy_eV_per_atom": -0.263, "structure_is_from": "the Materials Project"}, {"formula": "Ge", "share_of_atoms": 0.067}], "energy_above_that_mixture_meV_per_atom": 40}, "notes_on_the_results": {"notes": ["The relaxed crystal is itself among the listed phases, one built by analogy with a form of Ni₇Sn₈.", "No lower state came from starting with parallel spins."]}, "run_times": {"relaxation_and_ground_state": ["The learned potential PET-OMat, first guess at the structure, which DFT may not use (15 atoms): 12 s on 4 vCPUs (AMD EPYC).", "r²SCAN single point, 2 runs (15 atoms): 18 s (168 k-points, light settings) and 21 s (50 k-points, spin-polarised) on 4 vCPUs (AMD EPYC).", "r²SCAN single point, 3 runs (15 atoms): from 14 s (168 k-points, spin-polarised, light settings) to 19 s (432 k-points) on 16 vCPUs (AMD EPYC), summing to 48 s.", "r²SCAN relaxation (15 atoms, 192 k-points, 6 steps): 22 s on 16 vCPUs (AMD EPYC).", "r²SCAN single point with band energies (15 atoms, 240 k-points, bands at 324 k-points): 24 s on 16 vCPUs (AMD EPYC).", "Together these used 28 vCPU-minutes."]}}